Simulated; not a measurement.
{"formula": "Rb2MnSnS4", "space_group": "I-4", "property": "electric field gradients and quadrupole couplings", "method": {"name": "r²SCAN+rVV10", "program": "dft", "known_error": "In our tests on 74 crystals, none a known magnet or with a U, 83 quadrupole couplings lay typically 10% from the measured ones, but small ones can be far off, and in four salts with nearly degenerate d orbitals Fe's Mössbauer splittings were mostly 1.6 to 3 times too large."}, "notes": ["The gradients are for atoms at rest. Vzz is the tensor's principal value of largest size. A coupling is the size of eQVzz/h, for the isotope's tabulated quadrupole moment Q (Stone, IAEA, INDC(NDS)-0833, 2021). A site's number counts its element's sites in the structure's order.", "Spin–orbit coupling is left out, which can move the gradients at and beside Sn. In our tests it moved some heavy elements' by next to nothing, and Bi's in Bi₂Se₃ by over half.", "The gradients are those of the magnetic state, whose order, uneven filling of the orbitals or slight distortion can give a site a gradient or an asymmetry that the structure's symmetry forbids. Where it makes a site's atoms differ, the largest is given. An NQR line leaves out the hyperfine field of that order, which would split it.", "The remaining notes are on the crystal's structure and ground state.", "Without a U, the gap in r²SCAN+rVV10 of a compound with moments on an open d shell can be several times too narrow.", "r²SCAN+rVV10 can choose the wrong magnetic order, or give one to a crystal that really has none."], "structure": {"cell": {"a": 7.343, "c": 8.434}, "sites": [["Rb", "2a", 0, 0, 0], ["Rb", "2c", 0, 0.5, 0.25], ["Mn", "2b", 0, 0, 0.5], ["Sn", "2d", 0, 0.5, 0.75], ["S", "8g", 0.1534, 0.2602, 0.6086]], "relaxed_in": "r²SCAN+rVV10", "starting_structure": "a calculated one from the Alexandria database"}, "values": {"sites": {"Rb1": {"Vzz_1e21_V_per_m2": 4.88, "asymmetry": 0.0, "isotope": "87Rb", "quadrupole_coupling_size_MHz": 15.8, "highest_NQR_line_MHz": 7.88}, "Rb2": {"Vzz_1e21_V_per_m2": 1.03, "asymmetry": 0.0, "isotope": "87Rb", "quadrupole_coupling_size_MHz": 3.34, "highest_NQR_line_MHz": 1.67}, "Mn": {"Vzz_1e21_V_per_m2": 5.85, "asymmetry": 0.0, "Vzz_axis": "along c", "isotope": "55Mn", "quadrupole_coupling_size_MHz": 46.7, "highest_NQR_line_MHz": 14.0}, "Sn": {"Vzz_1e21_V_per_m2": 6.08, "asymmetry": 0.0}, "S": {"Vzz_1e21_V_per_m2": 13.3, "asymmetry": 0.1, "isotope": "33S", "quadrupole_coupling_size_MHz": 22.2, "highest_NQR_line_MHz": 11.1}}}, "ground_state": {"method": "r²SCAN+rVV10", "program": "dft", "energy_above_hull_meV_per_atom": 21, "magnetic_order": "antiferromagnetic"}, "notes_on_the_results": {"notes": ["By Löwdin's projections, Mn's d orbitals hold 5.35 electrons, and dxy + dx²−y² − (dxz + dyz)/2 − dz² is +0.06, with z along the axis of Vzz. These counts move charge from anions to cations, so they compare only between sites with like neighbours, and to about 0.03 electron. A positive imbalance makes Vzz more positive, but uneven p orbitals, which aren't counted, often outweigh it."]}, "run_times": {"this_property": ["r²SCAN+rVV10 single point with electric field gradients (16 atoms, 96 k-points, spin-polarised): 51 s on 16 vCPUs (Intel Xeon).", "r²SCAN+rVV10 single point (16 atoms, 96 k-points, spin-polarised): 25 s on 16 vCPUs (Intel Xeon).", "Together these used 20 vCPU-minutes."]}}